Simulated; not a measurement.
{"kind": "the pinning of a ferroelectric domain wall by a point defect", "material": "ZrO₂", "phase": "the polar orthorhombic phase (Pca2₁), with its long axis a, its polar and spacer layers of oxygen stacked along b, and its polar axis c. Its non-polar parent is taken as the cubic fluorite", "condition": "on its own relaxed lattice", "wall": "180° wall on (010), with the tetragonal pattern reversed and the polar layers in register, which is locally Pbca", "domains": "B is A under the operation (a,b,−c) about a cation's site of the cubic fluorite. The tetragonal pattern is the oxygen columns' alternating shift along a.", "route": "As the wall moves, the threefold oxygens pass through the cations' plane, into the next tetrahedron along c. A layer that is half switched shears towards the monoclinic phase, and isn't counted as a form of this wall.", "defect": "Gd in place of Zr, with a charge of −1", "site": "at (0, 0, 0) of the non-polar parent's cell", "method": "Plane-wave PAW DFT at 0 K, with no applied field and no zero-point energy, in our DFT code, whose builds are named with the runs below. The main method is r²SCAN+rVV10, on whose forces the structures were relaxed. The periodic cell has 168 sites and two walls, and is 35 Å long. Its vectors are held at the clean cell's, midway through a step. The defect repeats every 7.3 Å along the wall, one to 54 Å², and every energy is for that area. A uniform background balances its charge, with no correction. Its images make a charged sheet, whose field can attract a wall that is more polarisable than a domain. One wall was put at 4 places, 5.1 Å apart. At each, the defect began on its own site, wherever the switching had carried that, and its diffusion wasn't searched. Deep in a domain the defect lies 11.4 Å or more from either wall. Each time DFT relaxed it, the learned potential PET-MAD then relaxed 11 shaken copies, and DFT tried the lowest other forms that it found, and those from the wall's other places, if any. PET-MAD also relaxed up to 10 starts each time with one nearby oxygen moved by about 1 Å. DFT tried up to three low forms from those, and any like forms from the other places, short of a hop, which lowered none of the structures. A wall's stated distance leaves out any slide or lean of under a fifth of a step. At its lowest place, the host's moves and any empty site count from a clean cell whose wall lies only about there, which can shift them by 0.1 Å or more. A climbing elastic band joins each place to the next. It began on the clean wall's path, and on another too where PET-MAD found a lower one from other orders of the moving rows. The values in r²SCAN, PBEsol, LDA and HSE06 are single points on the main method's structures, stretched to each one's own lattice, which tend to agree better than separate relaxations would. Our DFT code's energies are on a shifted 2×2×1 k-mesh, at a cutoff of 540 eV (510 in HSE06). Its search for lower electronic states was on for each of those points, which were closed shells, without spin. Gd's 4f shell is held in the core, as in a 3+ ion.", "numerical_checks": "For 55 cases in AlN, GaN and ZnO, a cell of 1.5 or 2 times the area, with longer columns, changed 54 bindings by 0.012 eV on average (7% of their mean size, and 0.15 eV at most, though some under 0.04 eV rose by half or more), and one by 0.22 eV, or 46% (GaN's N vacancy with a charge of +3, which took another form in the wider cell). But the barrier through the defect, less the clean wall's, fell in 46 of the 47 that have one, on average by about 100% of its mean size, and in nine enough to change its sign. For three defects in PbTiO₃, at 2.25 times the area, those two changes were 27% and 87%. For six at HfO₂'s Pbca wall, at twice the area, they were 7% and 104%, and for a charged vacancy the second changed sign. At another of HfO₂'s (010) walls three bindings fell by 8 to 38%, most for a charged vacancy that had held the wall partway through a step. So barriers, and such bindings, hold only for the cell that is named. Other walls of fluorites, and the niobates, hadn't been compared so. In 16 cases VASP's bindings on the same structures differed by 4% on average. Three times as many shaken copies changed none of 15 defects in AlN, HfO₂ and PbTiO₃ by over 1 meV, but shakes can miss a lower form altogether. Only fluorites can have had such starts, and the method says if they did. ", "series": ["The 180° wall on (010), with the tetragonal pattern reversed and the polar layers in register, which is locally Pbca, moving so that the threefold oxygens pass through the cations' plane, into the next tetrahedron along c, in ZrO₂, on its own relaxed lattice, with a defect at (0, 0, 0) of the non-polar parent's cell, in a supercell of 168 sites, changing the defect", "The 180° wall on (010), with the tetragonal pattern reversed and the polar layers in register, which is locally Pbca, moving so that the threefold oxygens pass through the cations' plane, into the next tetrahedron along c, with Gd in place of a cation, with a charge of −1, at (0, 0, 0) of the non-polar parent's cell, in a supercell of 168 sites, changing the crystal"], "lab_check": "No measured wall energy, barrier or binding energy was found for HfO₂ or ZrO₂, so these values are unchecked. Of the first twelve 180° walls calculated in Hf₀.₅Zr₀.₅O₂, the main method's lowest is the one that is locally Pbca, which is the one that has been imaged (PMC8814215). That is a weak test, since earlier calculations agree. A preprint's line scans find more La at two of HfO₂'s walls than in the domains (arXiv:2603.15041), and our mark, set beforehand, was that La paired with a vacancy binds by over 0.05 eV at more than half of the walls. It does so at four of the six that were calculated, one of them by only 0.07 eV, and the other two give no binding, since the vacancy hops. That too is weak, as it tests only a sign, and our rule for telling a hop was settled after those runs.", "frame": "The wall lies in the xy plane, with the domain A above it and B below, and a step moves it upwards, so that B grows. From the non-polar parent, A's cations are shifted against its anions towards +x, and B's towards −x, and at a 90° wall both towards +z as well. A row is a line of atoms along x.", "meanings": "The binding energy is how far the lowest of the wall's places lies below the defect deep in the domain that it prefers. It's about zero or negative for a defect that repels the wall. The highest climb is the largest rise from any place to a later one as the wall passes, where steps beyond those calculated are taken to have the clean barrier.", "binding_energy_eV": {"r²SCAN+rVV10": 0.053, "r²SCAN": 0.055, "PBEsol": 0.049, "LDA": 0.044, "HSE06": 0.057}, "energy_deep_in_B_less_that_deep_in_A_eV": {"r²SCAN+rVV10": 0.001, "r²SCAN": 0.0, "PBEsol": 0.0, "LDA": 0.0, "HSE06": -0.001}, "clean_wall's_barrier_eV": {"r²SCAN+rVV10": 0.656, "r²SCAN": 0.688, "PBEsol": 0.65, "LDA": 0.69, "HSE06": 0.768}, "barrier_of_the_step_through_the_defect_upwards_and_downwards_eV": {"r²SCAN+rVV10": [0.746, 0.7], "r²SCAN": [0.795, 0.757], "PBEsol": [0.743, 0.7], "LDA": [0.76, 0.71], "HSE06": [0.882, 0.851]}, "highest_climb_to_pass_the_defect_upwards_and_downwards_eV": {"r²SCAN+rVV10": [0.756, 0.708], "r²SCAN": [0.795, 0.757], "PBEsol": [0.747, 0.7], "LDA": [0.791, 0.746], "HSE06": [0.882, 0.851]}, "agreement": "The methods agree on the sign of the defect's binding energy to the wall, and span 23% of the largest value. The methods agree on the sign of the barrier of the step through the defect, as the mean of its two directions, less the clean wall's, and span 55% of the largest value. The methods agree on the sign of the highest climb to pass the defect, in the harder direction, less the clean wall's barrier, and span 15% of the largest value.", "as_the_wall_passes": {"states": ["defect deep in A", "wall 8.8 Å below the defect", "top of band 1", "wall 3.8 Å below the defect", "top of band 2", "wall 1.2 Å above the defect", "top of band 3", "wall 6.3 Å above the defect", "defect deep in B"], "energies_eV": {"r²SCAN+rVV10": [0.0, -0.006, 0.585, -0.053, 0.694, -0.006, 0.704, 0.002, 0.001], "r²SCAN": [0.0, -0.006, 0.616, -0.055, 0.74, -0.017, 0.729, 0.001, 0.0], "PBEsol": [0.0, -0.005, 0.587, -0.049, 0.694, -0.005, 0.699, 0.001, 0.0], "LDA": [0.0, -0.004, 0.629, -0.044, 0.715, 0.005, 0.747, 0.002, 0.0], "HSE06": [0.0, -0.006, 0.694, -0.058, 0.824, -0.027, 0.806, 0.0, -0.001]}}, "in_r²SCAN+rVV10": {"clean_wall_energy_mJ_per_m2": -23, "single_domain": {"lattice_Å": {"a": 5.271, "b": 5.06, "c": 5.083}, "change_of_polarisation_as_the_wall_passes_by_Berry_phases_µC_per_cm2": 132.8}, "deep_in_A": {"Gd in place of Zr": {"distances_to_the_nearest_counter_ions_Å": [2.19, 2.25, 2.31, 2.32, 2.33, 2.34, 2.38, 3.16], "Bader_charge": 2.2}, "furthest_move_of_a_host_atom": "O, by 0.21 Å"}, "deep_in_B": {"Gd in place of Zr": {"distances_to_the_nearest_counter_ions_Å": [2.19, 2.25, 2.31, 2.32, 2.33, 2.34, 2.38, 3.16], "Bader_charge": 2.2}, "furthest_move_of_a_host_atom": "O, by 0.21 Å"}, "at_the_lowest_of_the_wall's_places": {"Gd in place of Zr": {"distances_to_the_nearest_counter_ions_Å": [2.19, 2.25, 2.3, 2.33, 2.34, 2.34, 2.38, 3.21], "Bader_charge": 2.2}, "furthest_move_of_a_host_atom": "O, by 0.22 Å"}}, "from_the_last_filled_level_to_the_first_empty_one_on_the_k-mesh_deep_in_A_deep_in_B_and_at_the_lowest_place_eV": {"about": "The charged sheet bends the bands across this cell, which can narrow these by 1 eV or more, and in a squat cell its images can widen them. So they're neither the crystal's gap nor a lone defect's level.", "r²SCAN+rVV10": [4.16, 4.16, 4.21], "HSE06": [5.24, 5.24, 5.29], "with_the_walls_and_no_defect": {"r²SCAN+rVV10": 4.53, "HSE06": 5.66}}, "structure_in_r²SCAN+rVV10": {"about": "The atoms within 3.9 Å of the defect at the lowest of the wall's places, in Å from it.", "atoms": ["Gd 0.000 0.000 0.000", "O 0.722 -0.794 -1.912", "O -1.331 -1.443 1.104", "O 0.727 1.949 -0.977", "O 1.318 1.195 1.507", "O 1.309 -1.588 1.113", "O -2.060 0.582 -0.945", "O -1.325 1.312 1.472", "O -1.828 -2.034 -1.685", "O 3.173 0.551 -0.934", "Zr -2.552 2.344 0.052", "Zr 2.552 2.346 0.055", "Zr 2.545 -0.289 2.388", "Zr -2.549 -0.291 2.388", "O 0.591 -3.362 -0.901", "Zr -0.012 -2.618 2.402", "O 0.683 -0.813 3.407", "Zr 0.006 2.677 2.375", "Zr -2.531 -0.300 -2.677", "Zr 0.038 -2.572 -2.698", "Zr 2.586 -0.316 -2.688", "Zr 0.032 2.693 -2.678", "Zr -2.531 -2.925 0.055", "Zr 2.530 -2.928 0.052"]}, "run_times": ["r²SCAN+rVV10 relaxation of the unit cell in our DFT code, with starts or steps proposed by the learned potential PET-MAD, and its Berry phases (12 atoms): 42 s on 8 vCPUs (AMD EPYC).", "r²SCAN+rVV10 relaxations and elastic bands of a clean wall in our DFT code, with starts or steps proposed by the learned potential PET-MAD and a rough term for long-range fields (84 atoms): 971 s on 16 vCPUs (AMD EPYC).", "r²SCAN+rVV10 single points in our DFT code, with a search for lower electronic states, 3 runs (84 to 168 atoms): 196 to 1,707 s each on 16 vCPUs (AMD EPYC, Intel Xeon).", "r²SCAN+rVV10 relaxations and elastic bands of the clean wall in the defect's cell, in our DFT code, with starts or steps proposed by the learned potential PET-MAD (168 atoms): 1,750 s on 16 vCPUs (AMD EPYC).", "r²SCAN+rVV10 relaxations of the defect with the wall at one place, in our DFT code, with starts or steps proposed by the learned potential PET-MAD, 6 runs (168 atoms): 134 to 456 s each on 16 vCPUs (AMD EPYC, Intel Xeon).", "r²SCAN+rVV10 relaxations in our DFT code, where the defect's forms at the wall's places differed, from each other's: 4 s on 16 vCPUs (AMD EPYC).", "a search by the learned potential PET-MAD for forms of the defect with one anion moved far, and r²SCAN+rVV10 relaxations in our DFT code of any low ones, 6 runs: 75 to 256 s each on 16 vCPUs (AMD EPYC, Intel Xeon).", "r²SCAN+rVV10 elastic bands of one step of the wall, in our DFT code, with starts or steps proposed by the learned potential PET-MAD, 3 runs (168 atoms): 973 to 2,217 s each on 16 vCPUs (AMD EPYC, Intel Xeon, Intel Xeon 6975P-C).", "r²SCAN relaxation of the unit cell in our DFT code, with starts or steps proposed by the learned potential PET-MAD, and its Berry phases (12 atoms): 49 s on 8 vCPUs (AMD EPYC).", "r²SCAN single points in our DFT code, with a search for lower electronic states, 2 runs (168 atoms): 416 to 948 s each on 16 vCPUs (AMD EPYC).", "PBEsol relaxation of the unit cell in our DFT code, with starts or steps proposed by the learned potential PET-MAD, and its Berry phases (12 atoms): 51 s on 8 vCPUs (AMD EPYC).", "PBEsol single points in our DFT code, with a search for lower electronic states, 2 runs (168 atoms): 216 to 2,062 s each on 16 vCPUs (Intel Xeon).", "LDA relaxation of the unit cell in our DFT code, with starts or steps proposed by the learned potential PET-MAD, and its Berry phases (12 atoms): 42 s on 8 vCPUs (AMD EPYC).", "LDA single points in our DFT code, with a search for lower electronic states, 2 runs (168 atoms): 222 to 544 s each on 16 vCPUs (AMD EPYC).", "HSE06 relaxation of the unit cell in our DFT code, with starts or steps proposed by the learned potential PET-MAD (12 atoms): 51 s on 8 vCPUs (AMD EPYC).", "HSE06 single points in our DFT code, with a search for lower electronic states, 2 runs (168 atoms): 2,705 to 18,145 s each on 16 vCPUs (AMD EPYC, Intel Xeon)."]}